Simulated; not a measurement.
{"formula": "Ti2Ge3Si", "space_group": "Pmma", "property": "surface energy and work function", "of": {"face": "(0 0 1)", "termination": "Ge, with Ti at 0.65 Å beneath it as cut", "pattern": "1 of 2 that end so"}, "method": {"name": "r²SCAN on a slab", "program": "dft", "known_error": "In our r²SCAN tests, work functions were 0.2 eV too low on average and up to 0.7 (37 faces of 16 crystals), and five elements' mean surface energies within 21% of measurement; compounds' are untested."}, "notes": ["The surface stress is rough: in our test on one face of a metal, it went from 0.8 to 1.9 N/m with the mesh and the thickness.", "The cut breaks 30.4 Ti–Ge (3.02 Å) and 15.2 Ge–Ge (2.54 Å) bonds per nm², for the two new faces together.", "The slab is bare and stoichiometric. A learned potential (PET-OMat) chose its cut and starting positions, from which r²SCAN relaxed it. A reconstruction may have been missed, and no other thickness was tried."], "structure": {"cell": {"a": 3.639, "b": 3.61, "c": 14.252}, "sites": [["Ti", "2e", 0.25, 0, 0.1079], ["Ti", "2f", 0.25, 0.5, 0.6076], ["Ge", "2e", 0.25, 0, 0.4379], ["Ge", "2e", 0.25, 0, 0.7497], ["Ge", "2f", 0.25, 0.5, 0.9379], ["Si", "2f", 0.25, 0.5, 0.2499]], "relaxed_in": "r²SCAN", "starting_structure": "an ordered model of a disordered alloy, made by putting other elements into a structure from the Materials Project or the Crystallography Open Database and relaxing it with the learned potential PET-OMat", "slab": {"atoms": 12, "thickness_A": 14.3, "surface_cell": {"a": 3.61, "b": 3.64, "gamma": 90.0}}}, "values": {"surface_energy_J_per_m2": 1.21, "work_function_eV": 4.21, "tensile_surface_stress_averaged_over_directions_N_per_m": 2.0, "outer_atoms_move_out_from_slab_middle_A": {"Ge": -0.07}}, "ground_state": {"method": "r²SCAN", "program": "dft", "energy_above_hull_meV_per_atom": 54, "magnetic_order": "none"}, "notes_on_the_results": {"notes": ["Another cut of this face gives 1.22 J/m²."]}, "run_times": {"this_property": ["The learned potential PET-OMat, first guess at the structure, which DFT may not use (12 atoms): 8 s on 4 vCPUs (Intel Xeon).", "The learned potential PET-OMat, screening and relaxations of candidate slabs, 3 runs (at most 112 atoms): from 31 s (1 face) to 1.9 min (13 faces) on 16 vCPUs (Intel Xeon), summing to 3.0 min.", "r²SCAN relaxation in a fixed cell, 5 runs (cell with vacuum): from 9 s (12 atoms, 100 k-points, 4 steps) to 45 s (36 atoms, 30 k-points, 6 steps) on 16 vCPUs (AMD EPYC), summing to 2.3 min.", "r²SCAN single point, 2 runs (12 atoms, 225 k-points, cell with vacuum): 30 s each on 4 vCPUs (AMD EPYC).", "r²SCAN single point, 6 runs: from 14 s (12 atoms, 1,125 k-points) to 40 s (36 atoms, 60 k-points, cell with vacuum) on 16 vCPUs (AMD EPYC), summing to 2.8 min.", "Together these used 2.2 vCPU-hours.", "These runs were for 5 cuts of its faces together."]}}